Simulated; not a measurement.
{"film": "amorphous In–Ge oxide (In:Ge = 5:1)", "defect": "one added H", "series": "Added H atoms in amorphous In–Ge oxide (In:Ge = 5:1), from site to site", "method": "Plane-wave PAW DFT in our DFT code, at the one k-point (¼, ¼, ¼) and at the film's own fixed lattice. r²SCAN found the structures, with the middle of a smooth cutoff at 330 eV in the searches and then at 540 eV. HSE06, DD-PBE0 and HISS are single points at those structures, at 510 eV. DD-PBE0 has 1/ε∞ = 0.26 of exact exchange, by the film's calculated ε∞, and HISS is a double range-separated hybrid. An even number of electrons was relaxed without spin, and then tested for a lower magnetic state in r²SCAN, but in the hybrids only at saddles with a narrow gap. \"HSE06, relaxed\" is no single point, but has each structure converged again in HSE06. At each charge DFT relaxed starting structures about the site, and for a full shell that stayed there a learned potential proposed more. The lowest form at the site was taken, which needn't be the lowest in the cell. Where hops were searched, it then settled, step by step, into any lower minimum that it reaches with its electrons kept, either over less than 0.2 eV or, if that minimum is no hop away, by a way no higher than its lowest hop. Values are for the settled form unless they say otherwise. H was searched throughout one sphere, of radius 3.5 Å about an O, so its forms lie at different places. At +1 it's a hydroxyl. At −1 it was searched as H⁻ on metal, and separately as a hydroxyl beside two electrons that metals trap within 4.2 Å of the H, and a level takes the lower of those in each method unless it says otherwise. That second search mostly began by drawing two metals together as the O between them made way, or by making room for a lone pair on any Sn, Sb or Ge. It had no learned potential, hops or settling, so how fast its form arises is unknown, and charge 0 wasn't started from it. A formation energy has the Fermi level at the conduction edge, counts O from ½O₂ and H from ½H₂ at rest, and has Kumagai and Oba's correction for a charge's images. A level (q/q′) is the Fermi level at which those charges tie. Levels are counted from the same method's conduction edge in the perfect cell, with its atoms at rest, so a negative one is in the gap and a positive one in the band. That edge is at Γ, from a 2×2×2 mesh. Electrons that spread over more than a quarter of the atoms are the band's, and give no value. Atoms' shares and charges, lengths and harmonic wavenumbers are r²SCAN's. A free energy adds the ideal gas and three modes for each atom that comes or goes, and no other change in the film's vibrations or edges. To see whether the glass itself had relaxed, each full shell's form was undone, with any missing O put back in the best of up to 25 holes. A form one hop away wasn't, and may include such a gain. It's the end of one of the lowest few hops, and others may end lower. A metal counts as bonded to O and to H within 2.65 and 2.45 Å for In and 2.35 and 2.1 Å for Ge. A bond to O is broken or made if it passes that by 0.15 Å on both sides. Coordinates are in Å from the O, the vacant site, the H or the middle of two H.", "film's_making": "The film is modelled by 6 cubic and periodic cells of 155 atoms, with no surface and no hydrogen of their own. They're fully oxidised (In at +3, Ge at +4), so no cation dopes them, and they have no carriers. A learned potential cooled each from a melt, at 30 K/ps from 1,900 to 700 K, at no pressure. Its cations began mixed at random, and cells so small can't show whether they would separate. 1 more of this film's cells was dropped for beginning to crystallise. r²SCAN relaxed the cells to zero pressure, though a cube keeps a shear stress, mostly of 1 to 2 GPa, and aged them: it put a vacancy (neutral, and +2) or a proton at each O, or a hydride beside each metal atom, relaxed, undid that and relaxed again, and kept forms that were over 0.04 eV lower with no O–O or metal–metal bond. A wider search can still find lower ones. A sputtered or ALD film isn't made so, and its structure may differ.", "known_errors": "A random sample of defects was repeated, across some tens of amorphous oxides of In or Sn with various other cations. At the same structures, 34 r²SCAN levels differed in VASP by 0.03 eV, and 70 formation energies by 0.05 (root mean squares; 2 and 4% of the gap). From each method's conduction edge, 136 levels lay on average 0.53 eV higher in r²SCAN than in the RPA with G₀W₀'s edge, and 0.38 higher in HSE06 (20 and 14% of G₀W₀'s gap). DD-PBE0's and HISS's differed from the RPA's by 2 and 4% of it (root mean squares), though their gaps are 19 and 23% wider. None of those was a one-electron level, or that of a hydroxyl's own search. At 16 sites in ten oxides with other cations than In, Ga and Zn, about 50% more starts were added to r²SCAN's search for a hydroxyl at −1. Fourteen kept their energy within 0.05 eV. One came out 0.09 eV higher, and one 0.74 lower, which lowers its level by about a third of r²SCAN's gap. The following tests are of the same methods in amorphous In–Ga–Zn oxides. At 34 sites r²SCAN's search was repeated with twice the effort and another seed. Of their 60 forms, 49 kept their energy within 0.05 eV. Seven came out lower, by up to 0.4 eV (about 30% of r²SCAN's gap), and four higher, by up to 0.75. Forms in five compositions were relaxed again in cells eight times as large, in r²SCAN at the lower cutoff and with no new search. Some bare vacancies then gave their electrons to the band, and fell by 0.4 to 1.5 eV (30% of r²SCAN's gap or more), so the small cell can hold forms that a film wouldn't. They were all three neutral ones whose filled level lay within 0.3 eV of the conduction edge, three of 13 from there to 0.7, and seven of nine at +1 within 0.6, but none of 13 deeper forms. With electrons kept at the defect, 39 levels moved by 0.05 eV (root mean square; 4% of that gap), and 81 formation energies by 0.06, but 20 others, in which more than five atoms move over 0.5 Å, by 0.18 (15%). Those tests were made before the hydroxyl was searched at −1. With about twice the starts its energy stayed within 0.05 eV at 17 of 24 sites, fell at six, by up to 0.3 eV (about 25% of r²SCAN's gap), and rose at one, by 0.4. A site then also starts from the whole cell's other minima, which lowered about one in eight, by a median of 0.3 eV and up to 1.2. Others may be missed by as much. In cells eight times as large, 20 forms with two electrons trapped beside one H were relaxed again too. Five of the nine whose filled level lay over r²SCAN's conduction edge or within 0.3 eV of it gave them to the band, but none of 11 deeper ones. With their electrons kept, their levels moved by 0.05 eV (root mean square; 3% of r²SCAN's gap). With the hydroxyl, 13 r²SCAN levels differed in VASP by 0.02 eV (2% of the gap), and 11 lay on average 0.57 eV over the RPA's, HSE06's 0.36 over, DD-PBE0's 0.04 under and HISS's 0.06 over (19, 12, 1 and 2% of G₀W₀'s gap). The correction for images puts its whole charge at the H, which by a model of two point charges lowers its level by about 0.02 eV.", "lab_check": "Nothing that this method gives for defects in this film has been checked against measurements. Against six measured amorphous oxides with Sn or Mg, HSE06's gaps were on average 31% too narrow, and HISS's and DD-PBE0's 12 and 15% off (root mean squares). What follows is of the same method in oxides of In, Ga and Zn alone. We found no measured thermodynamic level or formation energy of this defect in an amorphous film, so those and their trends with composition are unchecked. r²SCAN and HSE06 make H a shallow donor in crystalline ZnO, In₂O₃ and β-Ga₂O₃, as H or muonium is observed to be, while DD-PBE0 and HISS put its (+1/−1) level 0.3 eV under β-Ga₂O₃'s conduction edge. In dense amorphous InGaZnO₄ each method makes the lowest H⁺ stabler than the lowest H⁻ up to the conduction edge, in all eight cells, and in HSE06 no neutral atom was stable at any of 58 sites, as measured carriers and muons imply. A hydroxyl beside two trapped electrons, which was searched after that check, is stabler than the cell's lowest H⁺ at the edge in one of them in DD-PBE0 and HISS, and in none in r²SCAN or HSE06. With no bar set, H⁻'s filled level there (at the 50 or so sites where it stood out from the valence band) was on average 27% shallower in HSE06 than a measured state that grows with H but may be OH's, and 3 to 6% deeper in HISS and DD-PBE0. Five of hydrogen's harmonic wavenumbers in crystalline ZnO and In₂O₃ were 5.3% from measured ones in r²SCAN (root mean square, with the stretches' anharmonicity taken out), which just misses our bar of 5%. HSE06's gap of amorphous InGaZnO₄ is 21% under measured ones, and DD-PBE0's and HISS's are 8 to 9% over.", "cell": {"atoms": "In50 Ge10 O95", "side_Å": 12.7, "film's_density_g/cm³": 6.45}, "site": "cell 6, site 135, an O that was chosen at random, apart from its cell's others", "cell's_gap_eV": {"r²SCAN": 1.12, "HSE06": 2.08, "DD-PBE0": 2.87, "HISS": 3.01, "HSE06, relaxed": 2.17}, "calculated_static_permittivity_in_the_correction": 15.0, "charges": [{"charge": "+1", "starting_structures": "55, of which 11 went to another place or bonding", "hydrogen_is": "a hydroxyl", "hydrogen": [{"nearest_O_Å": 0.973, "next_O_Å": 2.22, "between_those_O_Å": 2.88, "nearest_O's_metals": "In at 2.28 Å (6 O), In at 2.29 Å (5 O), In at 2.35 Å (6 O)", "Bader_charge_e": 0.59}], "from_the_chosen_site_Å": 3.02, "film's_change": {"furthest_move": "O by 0.42 Å", "bonds_broken": "1 In–O"}, "atoms_within_3.5_Å_xyz": "H 0.00 0.00 0.00; O -0.68 -0.46 -0.52; O 0.28 2.21 0.02; O 0.43 0.66 2.25; In -1.59 1.68 -0.90; In -0.61 -2.36 0.73; O 2.37 -0.45 -1.05; O -2.26 1.15 1.17; In -0.07 -1.50 -2.46; In 2.11 1.82 -0.85; O 1.22 -1.95 2.01; O 0.49 -2.87 -1.02; O 2.97 1.07 0.98; O -0.81 1.47 -2.89; O -2.07 -1.62 2.06; Ge 1.94 1.56 2.28; In 3.22 -1.10 0.78", "H's_wavenumbers_cm⁻¹": [3630, 917, 630], "formation_energy_eV": {"r²SCAN": -1.17, "HSE06": -1.05, "DD-PBE0": -0.72, "HISS": -0.74, "HSE06, relaxed": -1.01}, "of_which_the_images'_correction_in_r²SCAN_eV": 0.1, "a_lower_form_one_hop_away": {"hop": "the proton moves to another O", "barrier_in_r²SCAN_eV": 1.06, "formation_energy_eV": {"r²SCAN": -1.25, "HSE06": -1.12, "DD-PBE0": -0.78, "HISS": -0.74, "HSE06, relaxed": -1.08}}, "to_add_for_a_free_energy_eV": {"for its H, against 0.05 bar of H₂": {"100 °C": 0.44, "250 °C": 0.56}}}, {"charge": "0", "searched_without": "any start from the hydroxyl beside trapped electrons, which with one electron may be a form too, and the lowest", "starting_structures": "2, of which 1 trapped their charge elsewhere in the film and 1 gave electrons to the conduction band", "no_form": "r²SCAN found none here, and the hybrids weren't tried."}, {"charge": "−1", "searched_as": "H⁻ on metal", "starting_structures": "45, of which 17 gave electrons to the conduction band and 2 went to another place or bonding", "hydrogen_is": "H on metal", "hydrogen": [{"nearest_O_Å": 2.523, "its_metals": "In at 1.70 Å (4 O)", "Bader_charge_e": -0.34}], "from_the_chosen_site_Å": 2.07, "film's_change": {"furthest_move": "O by 0.97 Å", "move_over_0.5_Å": "5 O", "bonds_broken": "3 In–O", "bonds_made": "1 In–O and 1 Ge–O"}, "atoms_within_3.5_Å_xyz": "H 0.00 0.00 0.00; In 0.03 1.70 0.10; O 0.44 -2.14 1.26; O 0.95 0.52 -2.31; Ge -1.34 -1.78 1.37; O -1.93 -1.86 -0.24; O -1.96 -0.19 1.83; O 2.02 0.35 1.75; Ge 2.03 -1.33 1.32; In 1.54 -1.48 -2.04; O 2.69 -1.53 -0.28; O -1.99 2.43 0.38; O -2.48 0.88 -1.76; O 0.34 2.54 2.07; In -3.22 0.64 0.26; In -1.02 0.20 -3.25; O -0.43 -1.97 -2.76; O -0.12 3.10 -1.50", "H's_wavenumbers_cm⁻¹": [1832, 673, 563], "highest_filled_Kohn–Sham_level_with_over_8%_on_H,_where_near_or_over_the_valence_edge_eV": {"r²SCAN": -1.17, "HSE06": -2.05, "DD-PBE0": -2.83, "HISS": -2.96, "HSE06, relaxed": -2.12}, "formation_energy_eV": {"r²SCAN": 1.42, "HSE06": 1.27, "DD-PBE0": 0.93, "HISS": 0.93, "HSE06, relaxed": 1.23}, "of_which_the_images'_correction_in_r²SCAN_eV": 0.07, "a_lower_form_one_hop_away": {"hop": "from H on metal to a hydroxyl", "barrier_in_r²SCAN_eV": 0.42, "formation_energy_eV": {"r²SCAN": 1.09, "HSE06": 1.01, "DD-PBE0": 0.75, "HISS": 1.01, "HSE06, relaxed": 0.93}}, "to_add_for_a_free_energy_eV": {"for its H, against 0.05 bar of H₂": {"100 °C": 0.3}}}, {"charge": "−1", "searched_as": "a hydroxyl beside two trapped electrons", "starting_structures": "114, of which 8 went to another place or bonding, 59 gave electrons to the conduction band and 3 trapped their charge elsewhere in the film", "hydrogen_is": "a hydroxyl", "hydrogen": [{"nearest_O_Å": 0.971, "next_O_Å": 2.44, "between_those_O_Å": 3.39, "nearest_O's_metals": "In at 2.19 Å (5 O), In at 2.21 Å (6 O), In at 2.24 Å (5 O)", "Bader_charge_e": 0.58}], "trapped_electrons": {"of_the_highest_filled_level": "Ge with 3 O has 27% (and gains 1.00 e)"}, "from_the_chosen_site_Å": 2.66, "film's_change": {"furthest_move": "Ge by 2.18 Å", "move_over_0.5_Å": "1 Ge, 5 In and 12 O", "bonds_broken": "12 In–O and 2 Ge–O", "bonds_made": "12 In–O and 2 Ge–O"}, "atoms_within_3.5_Å_xyz": "H 0.00 0.00 0.00; O 0.62 -0.74 -0.10; O -1.16 2.07 0.56; In -0.63 -2.31 0.84; O 0.95 0.95 -2.15; In 0.51 2.48 -0.73; In 0.78 -1.16 -2.24; O -2.14 -1.57 -0.43; In 2.69 -0.03 0.38; O -1.48 -0.88 2.12; O 1.94 1.91 0.68; O -1.92 0.96 -1.95; O 1.15 -0.47 2.73; Ge -2.63 1.42 -0.33", "H's_wavenumbers_cm⁻¹": [3657, 921, 742], "trapped_electrons'_Kohn–Sham_level_eV": {"r²SCAN": -0.19, "HSE06": -0.78, "DD-PBE0": -1.52, "HISS": -1.41, "HSE06, relaxed": -0.87}, "formation_energy_eV": {"r²SCAN": 1.09, "HSE06": 1.04, "DD-PBE0": 0.71, "HISS": 0.84, "HSE06, relaxed": 0.99}, "of_which_the_images'_correction_in_r²SCAN_eV": 0.08, "relaxed_at_+1,_in_r²SCAN_at_the_lower_cutoff": {"over_the_form_given_at_+1_eV": 1.29, "film's_furthest_atom_from_its_first_place_Å": 1.81}}], "level_(+1/−1)_from_the_conduction_edge_eV": {"r²SCAN": 1.13, "HSE06": 1.05, "DD-PBE0": 0.72, "HISS": 0.79, "HSE06, relaxed": 1.0}, "that_level_with_each_form_at_−1_eV": {"searched as H⁻ on metal": {"r²SCAN": 1.29, "HSE06": 1.16, "DD-PBE0": 0.83, "HISS": 0.83, "HSE06, relaxed": 1.12}, "searched as a hydroxyl beside two trapped electrons": {"r²SCAN": 1.13, "HSE06": 1.05, "DD-PBE0": 0.72, "HISS": 0.79, "HSE06, relaxed": 1.0}}, "that_level_with_the_lower_forms_one_hop_away_eV": {"r²SCAN": 1.17, "HSE06": 1.07, "DD-PBE0": 0.75, "HISS": 0.79, "HSE06, relaxed": 1.0}, "stable_charge_at_the_conduction_edge,_before_any_hop": {"r²SCAN": "+1", "HSE06": "+1", "DD-PBE0": "+1", "HISS": "+1", "HSE06, relaxed": "+1"}, "those_methods_agree_on_it": true, "repeats": [{"method": "Exact exchange with RPA correlation in our DFT code, on r²SCAN's orbitals, with a screening cutoff of 200 eV and at the same k-point and structures. The program warns of so coarse a mesh, but in one InGaZnO₄ cell a 2×2×2 one moved a level and two barriers by under 0.01 eV (about 1% of a barrier). The gap and the edge are G₀W₀'s, on r²SCAN, with a 2×2×2 mesh and a screening cutoff of 100 eV, and the images' correction is r²SCAN's.", "cell's_gap_eV": 2.32, "level_(+1/−1)_with_the_first_form_at_−1,_from_the_conduction_edge_eV": 0.75}], "notes": ["In the second form at −1, in r²SCAN, the highest filled level lies over the conduction edge or within 0.3 eV of it, so in a larger cell the band may take its electrons.", "In the second form at −1, the film doesn't go back once the defect is undone, but in r²SCAN stays 0.59 eV over where it began."], "note_on_the_runs": "A run of rough relaxations has up to four, with the time of all and the steps of the longest.", "run_times": ["rough r²SCAN relaxations of a search, in our DFT code, 63 runs (155 to 156 atoms): 79 to 2,346 s each on 4 vCPUs (AMD EPYC, AMD EPYC 9755, Intel Xeon).", "relaxations with a learned potential, and not DFT, 2 runs (156 atoms): 7 s each on one shared H100.", "r²SCAN relaxation and single point, in our DFT code, 5 runs (155 to 156 atoms): 136 to 327 s each on 8 vCPUs (AMD EPYC, AMD EPYC 9755, Intel Xeon).", "single points in HSE06, DD-PBE0, HISS, with the search for lower states, in our DFT code, 4 runs (155 to 156 atoms): 35 to 38 s each on one H100.", "HSE06 relaxation and single point, in our DFT code, 4 runs (155 to 156 atoms): 21 to 33 s each on one H100.", "r²SCAN force constants by finite differences, in our DFT code, 3 runs (156 atoms): 506 to 796 s each on 8 vCPUs (AMD EPYC 9755, Intel Xeon).", "the molecule H₂ in each method, in our DFT code (2 atoms): 46 s on one H200.", "single point with r²SCAN, then GW, in our DFT code (155 atoms): 36 s on one H100.", "single point with r²SCAN, then the RPA, in our DFT code, 2 runs (156 atoms): 82 to 89 s each on one H100.", "single points in r²SCAN, HSE06, DD-PBE0, HISS, with the search for lower states, in our DFT code (155 atoms): 114 s on one H100.", "single points in HSE06, with the search for lower states, in our DFT code (155 atoms): 34 s on one H100."]}